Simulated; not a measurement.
{"formula": "Ti5V(PO4)6", "space_group": "P1", "property": "orbital make-up of the electronic states", "method": {"name": "r²SCAN+U (U = 1.4 eV on Ti and 1 eV on V), with Löwdin's projections of the states", "program": "our DFT code", "known_error": "In our tests on eleven compounds of Cr to Ni, VASP's U, which acts on other orbitals than our DFT code's, gave the d states 1 to 9 points more of the valence edge, in one made the lowest empty state another band's, and moved the d states' centre up by up to 0.4 eV and the anion's p down by up to 0.6 in the five where those were compared, while another choice of orbitals often changes a share by 10 to 60% of itself."}, "notes": ["Our DFT code projects the states on free atoms' orbitals, made orthogonal by Löwdin's method, and our own script averages over energy, so counts and shares are approximate.", "A shell's centre is the mean energy of the middle 80% of its filled states, over all its element's atoms, and its marks are the means around their 10% and 90% points. Its count includes its share of the bonds, so a formally empty shell has one too.", "What a shell has below the lowest energy that is counted, as in the 2s bands of N, O and F, is left out, so its count can be short.", "Energies are from the valence-band top, and states are counted down to −12 eV. A shell may have gaps between its marks, so its centre is a mean and needn't be a level. Weight in a distant band can pull a mark far out, and the centre too.", "The U lowers the filled states of the shell that it acts on and raises the empty ones, so these figures depend on its size.", "The shares of the highest filled and the lowest empty state are means over any states that are degenerate with them. Those within 0.3 eV can differ, since a flatter band nearby can outweigh that state.", "The rest of the states lies in shells that aren't named, such as most elements' outer s, or in no orbital, as between the atoms. Most metals' empty p shells aren't projected on, so their neighbours' counts and shares take in part of that weight.", "The remaining notes are on the crystal's structure and ground state.", "In our tests on oxides, the gap in r²SCAN with a U missed measured ones by 0.5 eV on average, and was about as often too wide as too narrow.", "r²SCAN+U can choose the wrong magnetic order, or give one to a crystal that really has none.", "With a U, an order of the d orbitals can distort a crystal far more than it really does."], "caution": "The crystal's structure or ground state is in some doubt; see the notes after the results.", "values": {"filled_shells": {"Ti 3d": {"electrons_per_atom": 2.1, "centre_eV": -3.91, "lower_mark_eV": -8.8, "upper_mark_eV": -0.3}, "V 3d": {"electrons_per_atom": 3.1, "centre_eV": -3.39, "lower_mark_eV": -8.3, "upper_mark_eV": -1.1}, "P 3p": {"electrons_per_atom": 1.0, "centre_eV": -7.88, "lower_mark_eV": -8.9, "upper_mark_eV": -5.1}, "O 2p": {"electrons_per_atom": 5.0, "centre_eV": -5.62, "lower_mark_eV": -9.1, "upper_mark_eV": -3.2}}, "shares_within_0.3_eV_of_the_valence_band_top_percent": {"Ti 3d": 80, "O 2p": 15, "V 3d": 1, "P 3p": 1, "the rest": 4}, "shares_within_0.3_eV_of_the_conduction_band_bottom_percent": {"Ti 3d": 68, "V 3d": 21, "O 2p": 8, "P 3p": 1, "the rest": 2}, "shares_of_the_highest_filled_state_percent": {"Ti 3d": 80, "O 2p": 16, "V 3d": 1, "the rest": 3}, "shares_of_the_lowest_empty_state_percent": {"Ti 3d": 55, "V 3d": 34, "O 2p": 8, "P 3p": 1, "the rest": 2}}, "structure": {"cell": {"a": 8.364, "b": 8.408, "c": 8.456, "alpha": 61.93, "beta": 62.29, "gamma": 62.3}, "sites": [["Ti", "1a", 0, 0, 0], ["Ti", "1a", 0.1412, 0.1419, 0.1413], ["Ti", "1a", 0.3562, 0.3578, 0.3539], ["Ti", "1a", 0.4977, 0.4999, 0.4968], ["Ti", "1a", 0.6401, 0.6393, 0.6393], ["V", "1a", 0.8548, 0.8587, 0.8562], ["P", "1a", 0.0398, 0.748, 0.4559], ["P", "1a", 0.2455, 0.5468, 0.9532], ["P", "1a", 0.4558, 0.0401, 0.7458], ["P", "1a", 0.5462, 0.9564, 0.2457], ["P", "1a", 0.7476, 0.457, 0.0392], ["P", "1a", 0.9547, 0.2456, 0.5439], ["O", "1a", 0.0511, 0.9051, 0.2573], ["O", "1a", 0.0914, 0.747, 0.9391], ["O", "1a", 0.1087, 0.3189, 0.5039], ["O", "1a", 0.1722, 0.3938, 0.9922], ["O", "1a", 0.2415, 0.5964, 0.4353], ["O", "1a", 0.255, 0.0513, 0.9006], ["O", "1a", 0.3171, 0.5043, 0.1081], ["O", "1a", 0.395, 0.9953, 0.1704], ["O", "1a", 0.3994, 0.5634, 0.7562], ["O", "1a", 0.4383, 0.24, 0.594], ["O", "1a", 0.4973, 0.8875, 0.6727], ["O", "1a", 0.5021, 0.1098, 0.3191], ["O", "1a", 0.5619, 0.7567, 0.3986], ["O", "1a", 0.5947, 0.4383, 0.2368], ["O", "1a", 0.6081, 0.9997, 0.8206], ["O", "1a", 0.6754, 0.497, 0.8857], ["O", "1a", 0.7477, 0.9454, 0.0932], ["O", "1a", 0.7543, 0.3984, 0.5613], ["O", "1a", 0.8175, 0.6124, 0.0005], ["O", "1a", 0.8883, 0.6724, 0.4932], ["O", "1a", 0.9026, 0.2571, 0.0541], ["O", "1a", 0.9426, 0.0896, 0.7427], ["O", "1a", 0.995, 0.1744, 0.3911], ["O", "1a", 0.9982, 0.8166, 0.6099]], "relaxed_in": "r²SCAN+U (U = 1.4 eV on Ti and 1 eV on V)", "starting_structure": "a calculated one from the Alexandria database"}, "ground_state": {"method": "r²SCAN+U", "program": "our DFT code", "energy_above_hull_meV_per_atom": 51, "magnetic_order": "antiferromagnetic", "kind_of_order_is_decided_in_this_method": false}, "notes_on_the_results": {"notes": ["The remaining notes are on the crystal's structure and ground state.", "The crystal's structure is within 0.1 Å of space group R3.", "The crystal's relaxation began in space group R3 with 36 atoms in the primitive cell, and didn't keep that symmetry.", "The magnetic order is undecided, since the lowest states are too close to rank with confidence.", "Against the structure on which the magnetic orders were first compared, the lowest one's relaxation strains the crystal by up to 1.8% and shifts atoms by up to 0.14 Å.", "The electrons with a U may settle in several states, and this is the lowest that a search found in this cell."]}, "run_times": {"this_property": ["Our DFT code, r²SCAN+U single point with density of states (72 atoms, 48 k-points, 245-point k-mesh for the density of states, spin-polarised): 29 min on 16 vCPUs (AMD EPYC)."]}}